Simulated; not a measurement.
{"formula": "CuPdZr2F11", "space_group": "C2/m", "property": "phonon spectrum", "method": {"name": "harmonic phonons by finite displacements in r²SCAN", "program": "Our DFT code for the forces and phonopy 4.13 for the dynamical matrices, with our own scripts for the force constants, their interpolation and the sums", "known_error": "In our tests of r²SCAN, 11 of 136 crystals with a measured structure had an imaginary mode, and in 7 crystals whose lowest mode was at 20i to 73i cm⁻¹, VASP's lay within 9 cm⁻¹ of it. Those tests had phonopy's usual interpolation, and not this one, which hasn't been tested against measurement. It's least sure for the softest sound waves, which it can make too stiff or too soft, above all in layers, chains or molecules."}, "notes": ["The force constants are from frozen waves at 6 distinct wavevectors, on a superlattice that is at least 11 Å across. The softest waves were calculated again with more k-points.", "The electrons are smeared by 0.15 eV, which weakens any anomaly that comes from the Fermi surface.", "The zone's boundary is listed only where a wave doubles the cell.", "The k-points can move a metal's low modes far: in our tests a denser mesh raised one by half in one metal, and made a large imaginary one real in another.", "The spectrum is that of this magnetic state, and weak moments that the real metal lacks could hide an instability.", "A negative frequency is an imaginary one.", "Wavevectors q are in the reciprocal axes of the conventional cell.", "The remaining notes are on the crystal's structure and ground state.", "Without a U, r²SCAN can turn an insulating oxide or halide with moments into a metal.", "r²SCAN can give a metal moments that are too large, or that the real one lacks, and can choose the wrong order."], "caution": "Some of these results are doubtful; see the notes after them.", "structure": {"cell": {"a": 9.119, "b": 6.835, "c": 7.897, "beta": 116.16}, "sites": [["Cu", "2a", 0, 0, 0], ["Pd", "2c", 0, 0, 0.5], ["Zr", "4i", 0.4856, 0, 0.2251], ["F", "2d", 0, 0.5, 0.5], ["F", "4g", 0, 0.3306, 0], ["F", "4i", 0.2384, 0, 0.0981], ["F", "4i", 0.2737, 0, 0.6495], ["F", "8j", -0.0181, 0.2114, 0.2844]], "relaxed_in": "r²SCAN", "starting_structure": "a calculated one from the Open Quantum Materials Database"}, "values": {"has_imaginary_modes": true, "most_imaginary_frequency_cm-1": -35, "most_imaginary_at": "Γ", "highest_frequency_cm-1": 625, "optical_frequencies_at_gamma_cm-1": [-35, 13, 66, 73, 84, 93, 102, 108, 113, 114, 120, 131, 147, 151, 154, 169, 170, 200, 202, 203, 207, 227, 229, 230, 246, 257, 276, 310, 321, 361, 378, 396, 431, 444, 446, 465, 475, 501, 511, 526, 601, 619], "frequencies_at_zone_boundary_cm-1": {"q = (1/2, 1/2, 0)": [-25, 22, 52, 57, 63, 79, 79, 94, 95, 102, 106, 111, 115, 130, 131, 139, 140, 146, 160, 176, 182, 190, 196, 203, 230, 231, 252, 256, 268, 281, 312, 315, 339, 350, 399, 431, 436, 474, 480, 487, 489, 499, 526, 601, 607], "q = (1/2, 1/2, 1/2)": [-19, 40, 58, 58, 68, 70, 80, 83, 96, 101, 102, 115, 121, 132, 134, 136, 151, 158, 188, 190, 192, 205, 207, 214, 216, 234, 236, 257, 262, 270, 286, 306, 344, 388, 394, 400, 442, 474, 479, 488, 490, 512, 521, 605, 614], "q = (1, 0, 0)": [-9, 41, 49, 60, 68, 71, 81, 83, 86, 96, 115, 118, 126, 126, 136, 140, 153, 160, 165, 178, 191, 196, 197, 200, 208, 221, 222, 248, 260, 309, 310, 326, 369, 378, 395, 431, 435, 444, 467, 471, 485, 514, 539, 587, 618], "q = (0, 0, 1/2)": [-5, 23, 33, 51, 54, 62, 62, 64, 88, 97, 103, 111, 120, 122, 125, 144, 154, 180, 185, 191, 195, 203, 211, 213, 225, 230, 241, 263, 263, 275, 287, 307, 336, 389, 395, 412, 422, 462, 477, 492, 493, 508, 516, 606, 625], "q = (1, 0, 1/2)": [28, 30, 68, 72, 72, 87, 88, 94, 98, 103, 107, 113, 117, 120, 121, 138, 158, 161, 178, 179, 184, 202, 203, 205, 206, 234, 261, 263, 264, 285, 291, 310, 342, 395, 399, 415, 422, 452, 473, 477, 488, 517, 528, 601, 615]}, "dispersion_cm-1": {"(ζ, 0, 0)": {"ζ = 0": [-35, 0, 0, 0, 13, 66, 73, 84, 93, 102, 108, 113, 114, 120, 131, 147, 151, 154, 169, 170, 200, 202, 203, 207, 227, 229, 230, 246, 257, 276, 310, 321, 361, 378, 396, 431, 444, 446, 465, 475, 501, 511, 526, 601, 619], "ζ = 1/2*": [11, 23, 30, 39, 59, 61, 63, 94, 100, 105, 108, 108, 119, 121, 130, 137, 148, 155, 168, 176, 181, 196, 203, 218, 223, 227, 246, 254, 261, 273, 312, 324, 364, 379, 393, 432, 442, 456, 466, 468, 491, 507, 518, 607, 613], "ζ = 1": [-9, 41, 49, 60, 68, 71, 81, 83, 86, 96, 115, 118, 126, 126, 136, 140, 153, 160, 165, 178, 191, 196, 197, 200, 208, 221, 222, 248, 260, 309, 310, 326, 369, 378, 395, 431, 435, 444, 467, 471, 485, 514, 539, 587, 618]}, "(0, ζ, 0)": {"ζ = 0": [-35, 0, 0, 0, 13, 66, 73, 84, 93, 102, 108, 113, 114, 120, 131, 147, 151, 154, 169, 170, 200, 202, 203, 207, 227, 229, 230, 246, 257, 276, 310, 321, 361, 378, 396, 431, 444, 446, 465, 475, 501, 511, 526, 601, 619], "ζ = 1/2*": [-9, 25, 53, 60, 61, 74, 78, 91, 98, 103, 107, 108, 123, 123, 135, 137, 140, 157, 162, 181, 183, 198, 204, 206, 209, 216, 230, 253, 278, 299, 313, 316, 340, 352, 399, 431, 445, 468, 485, 490, 496, 500, 520, 584, 617], "ζ = 1": [-9, 41, 49, 60, 68, 71, 81, 83, 86, 96, 115, 118, 126, 126, 136, 140, 153, 160, 165, 178, 191, 196, 197, 200, 208, 221, 222, 248, 260, 309, 310, 326, 369, 378, 395, 431, 435, 444, 467, 471, 485, 514, 539, 587, 618]}, "(0, 0, ζ)": {"ζ = 0": [-35, 0, 0, 0, 13, 66, 73, 84, 93, 102, 108, 113, 114, 120, 131, 147, 151, 154, 169, 170, 200, 202, 203, 207, 227, 229, 230, 246, 257, 276, 310, 321, 361, 378, 396, 431, 444, 446, 465, 475, 501, 511, 526, 601, 619], "ζ = 1/4*": [-25, 8, 24, 32, 57, 61, 77, 78, 83, 97, 101, 106, 119, 119, 134, 147, 150, 173, 177, 182, 194, 196, 208, 214, 226, 233, 241, 246, 264, 272, 299, 313, 350, 386, 393, 422, 430, 457, 472, 481, 500, 511, 519, 602, 622], "ζ = 1/2": [-5, 23, 33, 51, 54, 62, 62, 64, 88, 97, 103, 111, 120, 122, 125, 144, 154, 180, 185, 191, 195, 203, 211, 213, 225, 230, 241, 263, 263, 275, 287, 307, 336, 389, 395, 412, 422, 462, 477, 492, 493, 508, 516, 606, 625]}}, "density_of_states": {"bin_width_cm-1": 40, "percent_of_modes": [4, 10, 13, 11, 9, 10, 7, 5, 3, 4, 3, 6, 8, 1, 1, 4], "percent_imaginary": 1.0}, "mean_frequency_cm-1": null, "zero_point_energy_meV_per_atom": null, "vibrational_entropy_J_per_K_mol_atoms": null, "isochoric_heat_capacity_J_per_K_mol_atoms": null}, "ground_state": {"method": "r²SCAN", "program": "our DFT code", "energy_above_hull_meV_per_atom": 99, "magnetic_order": "ferromagnetic", "kind_of_order_is_decided_in_this_method": false}, "notes_on_the_results": {"notes": ["For the interpolation, each force constant is shared among its pair's periodic images, with weights that fall as the seventh power of their distance, and the shares are then adjusted to meet Born and Huang's conditions of rotational invariance and zero stress. That leaves the modes at the superlattice's own wavevectors as they were calculated.", "There are imaginary modes at 5 of the 6 wavevectors that were calculated. The lowest calculated mode is 35i cm⁻¹ at Γ. It has 100% of its kinetic energy on F. F moves furthest. So in r²SCAN the crystal would distort at 0 K, but that functional can invent such a mode in a magnetic metal. In our test it gave a stable ferromagnet (hcp Co) a mode of about 250i cm⁻¹ in two codes, where PBEsol has a real one at 266 cm⁻¹.", "The sums over the modes don't count as values, since they need every mode to be real. With every imaginary mode, which is 1.0% of all, taken as a real one of the same size, the sums over the zone give a mean frequency of 246 cm⁻¹, a zero-point energy of 45.8 meV per atom, and at 298 K an entropy of 29.7 and a heat capacity of 21.5 J/(K·mol of atoms). The lowest gap in the spectrum runs from 326 to 333 cm⁻¹.", "It's calculated as a metal, without LO–TO splitting, so if the real crystal has a gap, the top of each band of modes may be too low.", "The forces are those of its calculated ferromagnetic order at 0 K.", "The dispersion's lines are in the reciprocal axes of the conventional cell, and run from Γ up to the wave that doubles the primitive cell. A point with * is interpolated, which is least sure for the lowest branches, and can make a real mode imaginary, or an imaginary one real.", "The remaining notes are on the crystal's structure and ground state.", "The magnetic order is undecided, since the lowest states are too close to rank with confidence.", "The ground state's Fermi level lies about 0.2 eV above a gap of about 0.7 eV, with 1 electron between them for every 15 atoms, and about 0.6 eV below a gap of about 1.6 eV, with 2 holes between them for every 15 atoms."]}, "run_times": {"this_property": ["Our DFT code, r²SCAN single point, 256 runs (spin-polarised): from 22 s (15 atoms, 240 k-points) to 6.2 min (30 atoms, 240 k-points) on 16 vCPUs, summing to 10 h.", "phonopy, phonon spectrum and thermal properties from given force constants (15 atoms): 2 s on 4 vCPUs (AMD EPYC).", "phonopy, phonon spectrum and thermal properties from given force constants (15 atoms): 4 s on 1 vCPU (Intel Xeon).", "phonopy, phonon density of states from given force constants (15 atoms): 1 s on 1 vCPU (Intel Xeon).", "phonopy, phonon dispersion from given force constants (15 atoms): 1 s on 1 vCPU (Intel Xeon).", "Together these used 159 vCPU-hours."]}}